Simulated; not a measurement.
{"film": "amorphous In–Zn oxide (In:Zn = 1:1)", "defect": "one added H", "method": "Plane-wave PAW DFT in VASP 6.6.1, with the potentials In_d, Ga_d_GW, Zn, O and H, at 450 eV, in a periodic amorphous cell of about 72 metal atoms, made self-consistent at the one k-point (¼, ¼, ¼). Each run begins with a rough one in PBEsol, which in a charged cell gives a BRMIX warning, as it starts from neutral atoms. Every run is a single point at a structure that r²SCAN relaxed in our DFT code, in a cell that a learned potential had quenched. A defect's structure is a minimum from a search about one site. It needn't be the lowest there, nor its charge the stable one. The cell has one defect for about 100 O, and a uniform background cancels any charge. Its O are matched to the perfect film's by the least movement, which also names any vacant site, and a distance from the defect is from the nearest of that site and its H. r²SCAN and LAK are meta-GGAs, and HSE06 is a screened hybrid. A quadrupole coupling, as NMR sees it, is C_Q = eQV_zz/h, where V_zz is the largest principal value in size of the electric field gradient at the nucleus, with the atoms at rest and no spin. η is that tensor's asymmetry, from 0 to 1, and near 1 the sign of C_Q means little. Q is 2.85783 for ²H, −25.58 for ¹⁷O, 772 for ¹¹⁵In, 107 for ⁷¹Ga and 122 for ⁶⁷Zn, in mb (Pyykkö, Mol. Phys. 116, 1328, 2018), the last good to 8%. The cores are frozen, so their polarisation is left out. The atoms described are any H, any hydroxyl's O, the nearest metal to any H on metal and, where electrons are trapped, the nearby metal or pair of metals whose spheres gain most s electrons in r²SCAN. Beside an H, those must also match the metals that hold the electrons in our DFT code. If that leaves no O or no metal, the most changed one is added, which is that within 4 Å whose 1s level the defect moves most, up or down. In, Ga and Zn count as bonded to O within 2.65, 2.35 and 2.5 Å, and to H within 2.45, 2.2 and 2.25, and H to O within 1.3.", "film's_making": "The film is modelled by 7 cubic, periodic and stoichiometric cells of 162 atoms, with no surface and no hydrogen of their own. A learned potential cooled each from a melt, at 10 K/ps from 1,900 to 700 K, at no pressure. 5 more of this film's cells were dropped for beginning to crystallise. r²SCAN relaxed the cells to zero pressure, though a cube keeps a shear stress of about 1 GPa, and aged them: it put a vacancy (neutral, and +2) or a proton at each O, or a hydride beside each metal atom, relaxed, undid that and relaxed again, and kept any form that was over 0.04 eV lower with no O–O or metal–metal bond. A wider search can still find lower ones. A sputtered or ALD film isn't made so, and its structure may differ.", "known_errors": "Against PySCF's r²SCAN with all electrons in 11 small molecules, the gradients at In, Ga and Zn were on average 10 to 12% too small with the usual potentials, and 2 to 4% with semicore ones, which free the next s and p shells. With either they were about 4% too small at O, and 3% too large at H. In four cells of amorphous InGaZnO₄, semicore potentials raised In's by 10%, Ga's by 9% and Zn's by 4%. No value here is corrected for that. In five defects' cells with the usual potentials, a cutoff of 600 eV or four k-points moved an element's in r²SCAN by under 1% on average. No larger cell was tried, and no second code has repeated a film.", "lab_check": "Against seven measured couplings of Zn, Ga and O in crystalline oxides and hydroxides, r²SCAN's median miss was 20%, which misses our bar of 15%, LAK's 20% and HSE06's 18%. r²SCAN's were 20 to 26% too small at three Ga, 43% at the one Zn, and up to 17% too large at three O. With semicore potentials, which we tried afterwards, its median miss was 18%. We found none at In or H, or in a film.", "series": "Quadrupole couplings: added H atoms in amorphous In–Zn oxide (In:Zn = 1:1)", "cell": {"name": "cell 6, site 148", "atoms_with_no_defect": "In36 Zn36 O90", "side_Å": 12.78, "film's_density_g/cm³": 6.32}, "charge": "−1", "hydrogen_is": "H on metal", "atoms_within_4_Å_of_the_defect_or_described_below,_by_their_numbers_in_this_cell,_xyz_in_Å": "H 162: 0.00 0.00 0.00; Zn 49: 0.87 1.09 -0.97; Zn 43: -1.60 0.50 -0.33; Zn 64: -0.35 -1.55 1.42; O 105: -1.89 -1.15 -1.36; O 118: -1.01 -0.05 2.52; O 152: 1.71 -1.59 1.52; O 98: 0.12 2.79 -0.34; O 153: 2.72 0.91 -0.44; O 148: -1.50 1.47 -2.21; O 80: 1.19 0.22 -2.86; O 114: -2.69 1.75 0.65; In 32: -1.01 -0.29 -3.26; O 142: -0.24 -3.39 0.43; Zn 69: -1.27 3.01 1.13; In 21: 3.35 -0.66 0.72; In 19: -0.77 -3.07 -1.56; O 77: -2.26 -2.34 1.66; O 106: 1.55 -3.04 -1.49", "about_this_form": ["This form came from a search for H on metal, which usually isn't the lowest at this charge: in r²SCAN a hydroxyl beside a metal–metal bond is often lower.", "The film doesn't go back once this defect is undone, so its changes include a lasting rearrangement."], "nuclei": [{"nucleus": "²H of atom 162", "is": "an H on metal", "neighbours_(and_how_many_O_each_metal_has)": "Zn at 1.70 Å (3 O), Zn at 1.71 Å (3 O), Zn at 2.13 Å (5 O); nearest O at 2.60 and 2.72 Å", "C_Q_MHz": {"r²SCAN": -0.043, "LAK": -0.045, "HSE06": -0.046}, "η": {"r²SCAN": 0.55, "LAK": 0.54, "HSE06": 0.55}}, {"nucleus": "¹⁷O of atom 118", "is": "the most changed O within 4 Å", "neighbours_(and_how_many_O_each_metal_has)": "Zn at 1.98 Å (5 O), In at 2.07 Å (5 O), In at 2.20 Å (6 O)", "from_the_defect_Å": 2.72, "in_the_perfect_film": "Zn at 2.02 Å (5 O), Zn at 2.03 Å (4 O), Zn at 2.04 Å (4 O), In at 2.23 Å (5 O)", "moved_from_there_Å": 1.2, "in_the_perfect_film_in_r²SCAN": {"C_Q_MHz": 3.17, "η": 0.76}, "C_Q_MHz": {"r²SCAN": 4.1, "LAK": 3.86, "HSE06": 4.32}, "η": {"r²SCAN": 0.71, "LAK": 0.67, "HSE06": 0.7}}, {"nucleus": "⁶⁷Zn of atom 49", "is": "the nearest metal to an H on metal", "neighbours": "O at 1.93, 1.96 and 2.11 Å; H at 1.70 Å; nearest metal Zn at 2.62 Å", "from_the_defect_Å": 1.7, "in_the_perfect_film": "O at 1.96, 1.97, 2.03 and 2.05 Å; nearest metal Zn at 2.94 Å", "moved_from_there_Å": 2.09, "in_the_perfect_film_in_r²SCAN": {"C_Q_MHz": 14.9, "η": 0.42}, "C_Q_MHz": {"r²SCAN": 14.0, "LAK": 14.2, "HSE06": 14.3}, "η": {"r²SCAN": 0.95, "LAK": 0.94, "HSE06": 0.94}}], "other_atoms_within_4_Å": {"columns": "the atom (and its neighbours), its distance from the defect in Å, C_Q in MHz in the perfect film in r²SCAN, the same here in r²SCAN, LAK and HSE06, and η here in r²SCAN", "rows": ["Zn 43 (3 O and 1 H, was 4 O) 1.71 24.9 -24.4 -24.7 -25.2 0.72", "Zn 64 (5 O and 1 H, was 5 O) 2.13 24.5 27.5 28.2 27.7 0.40", "O 105 (In2Zn2) 2.59 -2.88 -3.33 -3.21 -3.41 0.19", "O 152 (In2Zn2) 2.79 3.42 3.37 3.21 3.51 0.64", "O 98 (In2Zn2) 2.82 -1.43 -1.64 -1.55 1.73 0.99", "O 153 (In2Zn2) 2.91 2.79 -2.48 -2.30 -2.69 0.94", "O 148 (In2Zn2) 3.05 1.64 1.95 1.81 2.08 0.90", "O 80 (In3Zn2, was In3Zn) 3.11 -1.56 2.08 1.90 2.23 0.54", "O 114 (InZn3) 3.28 2.81 3.01 2.86 3.05 0.13", "In 32 (6 O) 3.43 96 231 230 241 0.56", "O 142 (In2Zn2) 3.43 -2.08 -2.56 -2.43 -2.75 0.47", "Zn 69 (4 O) 3.46 19.2 26.4 26.9 26.8 0.29", "In 21 (4 O) 3.49 355 401 395 420 0.07", "In 19 (6 O) 3.52 -173 243 242 257 0.71", "O 77 (InZn3) 3.65 1.36 1.70 1.55 1.75 0.77", "O 106 (In3Zn) 3.72 2.46 2.28 2.19 -2.44 0.93"]}, "run_times": ["r²SCAN ground state, with core levels and field gradients, in VASP, 2 runs (162 to 163 atoms): 422 to 517 s each on 16 vCPUs (AMD EPYC, Intel Xeon).", "LAK ground state, with core levels and field gradients, in VASP (163 atoms): 965 s on 16 vCPUs (AMD EPYC).", "HSE06 ground state, with core levels and field gradients, in VASP (163 atoms): 2,738 s on 16 vCPUs (AMD EPYC)."]}